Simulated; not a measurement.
{"material": "amorphous As₂₂Ga₁₈S₆₀", "nominal_atomic_percent": {"As": 22.0, "Ga": 18.0, "S": 60.0}, "how_its_cells_were_made": "A learned potential (a NEP) cooled 6 melts of about 100 atoms (starting temperature 1200 K) at 0.7 K/ps, under 0.3 GPa, and another, PET-MAD, annealed them. VASP, in r²SCAN+rVV10 without spin, then relaxed each glass's atoms and volume at 0 K. The melts were cooled under a load, which was chosen to bring six trial glasses near their measured densities. So fast a quench leaves more disorder than a real glass has, and the composition may really crystallise or unmix.", "cell": "Number 6 of 6. One cell's values scatter about the glass's.", "atoms_in_the_cell": {"As": 22, "Ga": 18, "S": 60}, "structure": {"method": "A learned potential's quench, last relaxed in r²SCAN+rVV10 by our DFT code.", "cubic_cell_side_angstrom": 13.642, "positions_angstrom": {"As": [[8.0, 5.8, 0.39], [12.62, 1.78, 11.94], [3.56, 0.32, 13.04], [6.24, 2.95, 6.13], [7.17, 9.68, 9.51], [8.43, 0.53, 9.81], [13.25, 1.74, 7.03], [13.27, 4.08, 4.04], [2.39, 11.02, 11.48], [9.88, 10.44, 11.81], [0.33, 12.54, 4.89], [1.76, 3.31, 12.93], [8.54, 11.74, 8.73], [5.53, 6.88, 10.9], [12.42, 12.19, 7.93], [0.35, 7.61, 6.74], [9.1, 5.89, 7.72], [4.43, 5.39, 7.96], [11.19, 8.3, 12.56], [11.0, 3.68, 11.23], [2.02, 4.11, 7.56], [5.61, 6.58, 1.09]], "Ga": [[5.25, 3.95, 12.08], [8.8, 8.26, 3.17], [8.06, 1.67, 13.0], [7.11, 6.17, 5.0], [3.44, 12.12, 2.3], [4.11, 10.82, 8.57], [10.51, 13.29, 0.29], [1.75, 1.46, 2.36], [1.45, 9.23, 3.88], [12.62, 4.6, 0.32], [10.98, 10.4, 1.68], [10.24, 4.9, 3.22], [0.39, 11.83, 0.55], [6.32, 13.5, 6.92], [11.56, 6.84, 9.49], [4.93, 9.01, 2.9], [4.06, 11.05, 5.67], [3.64, 4.72, 4.63]], "S": [[9.27, 6.9, 9.7], [11.65, 0.67, 8.28], [11.93, 4.53, 9.42], [9.95, 10.1, 3.6], [12.39, 2.35, 0.43], [9.34, 11.21, 0.22], [1.71, 10.73, 5.61], [9.07, 7.64, 1.0], [11.87, 7.82, 7.44], [1.05, 0.03, 6.71], [8.52, 3.12, 6.14], [0.15, 5.26, 7.0], [0.2, 11.25, 12.03], [8.89, 3.62, 8.07], [9.14, 1.07, 1.22], [13.43, 1.96, 3.32], [5.55, 10.98, 10.3], [4.76, 9.39, 6.96], [6.19, 1.07, 4.99], [6.93, 6.42, 7.26], [12.16, 12.43, 1.75], [3.24, 3.31, 11.25], [6.71, 8.24, 4.15], [5.94, 4.32, 4.2], [6.23, 2.83, 0.05], [4.52, 12.18, 0.32], [3.09, 3.21, 1.53], [10.85, 5.31, 12.71], [7.97, 9.32, 11.62], [11.97, 11.9, 5.73], [2.96, 13.22, 11.03], [11.28, 0.02, 11.82], [1.04, 2.43, 8.69], [0.93, 5.34, 13.01], [8.53, 4.24, 1.92], [5.08, 11.18, 3.63], [3.0, 0.17, 3.65], [1.98, 10.53, 9.33], [12.3, 5.57, 2.34], [11.2, 3.58, 4.78], [2.73, 2.96, 5.75], [9.38, 6.54, 4.6], [8.9, 2.97, 11.14], [13.36, 7.94, 4.58], [12.41, 8.97, 0.63], [7.53, 13.48, 11.72], [7.99, 11.98, 6.63], [4.16, 12.77, 7.18], [10.62, 10.93, 8.72], [3.81, 7.01, 9.38], [3.14, 7.85, 3.47], [6.45, 4.93, 10.41], [6.54, 1.19, 8.77], [2.61, 4.97, 2.54], [1.74, 10.53, 1.88], [12.74, 8.08, 11.0], [5.56, 8.78, 0.74], [3.65, 6.46, 6.13], [4.42, 6.07, 12.87], [1.38, 0.3, 0.36]]}}, "density": {"method": "The volume that VASP's r²SCAN+rVV10 gave after the learned potential's quench.", "known_error": "It was about 4% under the measured density in 32 chalcogenide glasses and films.", "g_per_cm3": 3.16}, "thermal_conductivity": {"method": "Calculated by the harmonic theory of Allen and Feldman, in r²SCAN+rVV10 without spin, by our plane-wave PAW DFT code. That relaxed the cell's atoms again at its volume, to 0.003 eV/Å, and found its force constants by perturbation theory, at 420 eV and Γ. They were interpolated to 4×4×4 wavevectors. The long-ranged forces of the Born charges are left out in this cell, where the filled and empty levels at that k-point, which may be a defect's, lie within 0.5 eV, and the levels there are smeared by 0.05 eV. A mode's diffusivity sums its couplings to the others by the heat flux, and we gave that sum's delta function a Gaussian's standard deviation of 0.56 meV, which is four spacings of the lower half of the modes. The modes have Bose–Einstein statistics, and the structure is frozen at every temperature. Anharmonicity, the long free paths of sound waves, any electrons' heat and a film's interfaces are left out.", "known_error": "It usually reads low, and it failed its check on changes. For about 35 chalcogenide glasses and films at room temperature, it gave a median of about 0.75 of the measured value, and 0.6 to 1.15 for eight in ten. Most bulk selenides read about 0.7, as did Ge₂Sb₂Te₅, the best-measured film, while one laboratory's films and two Te-rich glasses mostly read high. It followed the changes among bulk Ge–Ga–Se glasses, but among like tellurides it did worse than assuming none. Other temperatures are unchecked, and many such glasses soften or crystallise below 600 K.", "at_300_k_w_per_m_k": 0.23, "along_x_y_and_z_at_300_k_w_per_m_k": [0.24, 0.232, 0.22], "by_temperature_w_per_m_k": {"100 K": 0.187, "150 K": 0.209, "200 K": 0.22, "250 K": 0.227, "300 K": 0.23, "400 K": 0.235, "500 K": 0.237, "600 K": 0.238}}, "run_times": ["r²SCAN+rVV10 relaxation, perturbation theory and Allen–Feldman sums in our DFT code (100 atoms): 2,436 s on 16 vCPUs (AMD EPYC)."]}